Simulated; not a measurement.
{"formula": "Fe2Ni5Pt5", "space_group": "C2/m", "property": "orbital make-up of the electronic states", "method": {"name": "r²SCAN, with Löwdin's projections of the states", "program": "our DFT code", "known_error": "In our tests on 61 crystals, our DFT code and VASP agreed within 0.05 eV on a centre and 1 point on a share nine times in ten, but another choice of orbitals often changes a share by 10 to 60% of itself, and typically moves a centre by 0.1 eV, or by 0.3 for an early metal's d and 0.7 for a metal's p."}, "notes": ["Our DFT code projects the states on free atoms' orbitals, made orthogonal by Löwdin's method, and our own script averages over energy, so counts and shares are approximate.", "A shell's centre is the mean energy of the middle 80% of its filled states, over all its element's atoms, and its marks are the means around their 10% and 90% points. Its count includes its share of the bonds, so a formally empty shell has one too.", "Energies are from the Fermi level, and states are counted down to −12 eV. A shell may have gaps between its marks, so its centre is a mean and needn't be a level. Weight in a distant band can pull a mark far out, and the centre too.", "Densities of states are of both spins, and are converged to about 5%, except beside narrow peaks and in dips. Those at the Fermi level are averaged over about 0.1 eV, so beside a steep edge they take in its tail.", "The rest of the states lies in shells that aren't named, such as most elements' outer s, or in no orbital, as between the atoms. Most metals' empty p shells aren't projected on, so their neighbours' counts and shares take in part of that weight.", "These states are calculated without spin–orbit coupling, which would split Pt 5d.", "The remaining notes are on the crystal's structure and ground state.", "r²SCAN puts the magnetic metals Cr, Fe and Co too low in energy beside many of their compounds, so one that has been made can seem unstable, most of all where that element is among its competing phases.", "r²SCAN can give a metal moments that are too large, or that the real one lacks, and can choose the wrong order."], "structure": {"cell": {"a": 11.457, "b": 3.689, "c": 8.329, "beta": 117.49}, "sites": [["Fe", "4i", 0.3412, 0, 0.005], ["Ni", "2a", 0, 0, 0], ["Ni", "4i", 0.0869, 0, 0.7622], ["Ni", "4i", 0.1665, 0, 0.4988], ["Pt", "2d", 0, 0.5, 0.5], ["Pt", "4i", 0.2516, 0, 0.2395], ["Pt", "4i", 0.4194, 0, 0.7526]], "relaxed_in": "r²SCAN", "starting_structure": "a calculated one from the Alexandria database"}, "values": {"filled_shells": {"Fe 3d": {"electrons_per_atom": 6.5, "centre_eV": -3.79, "lower_mark_eV": -5.9, "upper_mark_eV": -1.3}, "Ni 3d": {"electrons_per_atom": 8.8, "centre_eV": -2.05, "lower_mark_eV": -4.3, "upper_mark_eV": -0.7}, "Pt 5d": {"electrons_per_atom": 9.0, "centre_eV": -3.81, "lower_mark_eV": -6.0, "upper_mark_eV": -1.1}}, "states_at_the_fermi_level_per_eV_per_atom": 0.73, "mean_states_per_eV_per_atom_in_ranges_from_the_fermi_level": {"−1.5 to 0 eV": 1.41, "−0.3 to 0 eV": 0.79, "0 to 0.3 eV": 0.75, "0 to 1.5 eV": 0.78}, "shares_at_the_fermi_level_percent": {"Ni 3d": 56, "Pt 5d": 23, "Fe 3d": 9, "the rest": 12}, "states_at_the_fermi_level_per_eV_per_atom_of_its_element": {"Fe 3d": 0.4, "Ni 3d": 0.97, "Pt 5d": 0.4}}, "ground_state": {"method": "r²SCAN", "program": "our DFT code", "energy_above_hull_meV_per_atom": 46, "magnetic_order": "ferromagnetic"}, "notes_on_the_results": {"notes": ["Within 1.5 eV of the Fermi level the density of states, per eV and atom and averaged over about 0.1 eV, is highest (2.10) at the lower end of that range. Within 1.5 eV of the Fermi level it is lowest (0.63) at the upper end of that range."]}, "run_times": {"this_property": ["Our DFT code, r²SCAN single point with density of states (12 atoms, 11×11×11 k-mesh, 20×20×20 k-mesh for the density of states, spin-polarised): 14 min on 16 vCPUs (Intel Xeon)."]}}